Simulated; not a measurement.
{"material": "amorphous SiO₂/largely crystalline HfO₂ with an oxide layer of 75% Ca and 25% In", "family": "dipole layers between amorphous silica and largely crystalline hafnia", "design": {"dopant": "In", "codopant": "Ca", "share": 75}, "added_cations_1e14_per_cm2": {"Ca": 5.44, "In": 1.81}, "method": "Learned potentials made this structure. NEP89 quenched the two films, and PET-MAD relaxed them, and then, with every mass set to 25 u, melted the middle of the stack at 5000 K, held it at 3200 K for 4.5 ps, cooled it to 1400 K in 9 ps and then to 100 K, and relaxed it. r²SCAN at 500 eV (PAW, Γ point, dipole correction) then relaxed it for up to 12 steps, towards 0.12 eV/Å. Atoms tagged 0 stayed where the potentials put them, and those tagged 2 moved as one body. The undoped stacks' and crystalline oxides' values were calculated beforehand in the DFT code, with the same PAW files. A threshold shift is the vacuum step of a blank, which is the same stack with a layer of HfO₂, less this stack's.", "check_against_measurements": "This method missed its check: for six elements, differences between mean shifts were 0.32 V off, where 0.25 was allowed and predicting no change gives 0.44. That supports a large change's direction, and not its size. The other quantities are unchecked. No measured shift was compared for Ca. No measured shift was compared for In.", "limits": "There is no silicon channel, gate metal or fixed charge, and the layer was put at the interface by hand. The potentials have no explicit long-range electrostatics. PET-MAD's energies favour large dipoles more than r²SCAN's do, so it probably exaggerates differences between layers. The slab's free faces can set its gap. The melt's height is fixed by an assumed volume for each oxide, which the added thickness mostly repeats.", "note": "This is one small glass. Its step scatters from glass to glass by 0.6 to 1.2 V, depending on the layer, so only the mean of many is a prediction. A state's shares are as the DFT code divides it among the atoms, and another division would give other shares.", "zero_of_the_shifts": "The blank only adds HfO₂ to HfO₂, which should shift nothing, yet its vacuum step lies 0.26 ± 0.05 V from that of the stack with no layer, for an unknown cause. So the zero of these shifts is unsure by about that much, and those from the blank were mostly more negative than the measured ones.", "threshold_shift_of_all_cells_V": {"mean": -0.703, "standard_error": 0.071, "cells": 127, "mean_from_the_stack_with_no_layer": -0.442}, "r2SCAN": {"vacuum_step_hafnia_less_silica_eV": -0.841, "slab_gap_eV": 3.068, "highest_filled_state_shares": {"Si": 0.0, "O": 0.95, "Hf": 0.04, "In": 0.0, "Ca": 0.0}, "lowest_empty_state_shares": {"Si": 0.05, "O": 0.55, "Hf": 0.03, "In": 0.32, "Ca": 0.04}, "threshold_shift_V": -0.01, "largest_force_left_eV_per_angstrom": 0.653, "dopants": {"Ca": {"effective_coordination_number": 4.35, "oxygen_bond_angstrom": 2.309, "share_of_its_oxygens_on_Si": 0.4, "share_of_its_oxygens_on_Hf": 0.65}, "In": {"effective_coordination_number": 4.31, "oxygen_bond_angstrom": 2.11, "share_of_its_oxygens_on_Si": 0.33, "share_of_its_oxygens_on_Hf": 0.67}}, "Si_O_Si_bridges": 44, "oxygens_on_one_Si": 8, "O_O_bonds": 0}, "structure_from_the_learned_potentials": {"cell_angstrom": [10.5, 10.5, 29.0], "elements": "Si O Si O O O O O O Si O O O O Si Si O Si O Si O O O O Si O Si Si O O Si O O Si Si Si O O O Si O Si O O O Si Si Si Si O O O O O O O O O O O Si Si O O Si O O Si O O O O O O O Hf Hf O O Hf O O O Hf O O Hf O Hf O O Hf O Hf O O Hf Hf O O Hf O O Hf O O O O Hf Hf Hf O O O O O Hf O Hf O O O O O O O O Hf Hf O O O Hf Hf Hf O O O O O O Hf Hf O In O Ca Ca O O Ca Ca O O O Ca Ca O In O O", "tags": "00010100001101010001111001111001111101100101001000011001000111011110001111212111112121212121211111221211212122221112212222211211122122121222122211111111111111111", "positions_angstrom": [[9.522, 5.212, 6.575], [1.116, 10.161, 7.785], [8.882, 2.516, 6.568], [2.153, 9.604, 11.675], [2.77, 6.05, 5.742], [8.147, 3.344, 12.674], [8.828, 3.955, 5.791], [6.67, 3.954, 9.141], [2.35, 8.626, 5.86], [1.227, 9.735, 6.196], [0.371, 7.748, 12.576], [10.035, 5.249, 12.546], [7.623, 1.512, 6.301], [4.573, 8.414, 10.108], [9.323, 7.994, 6.515], [3.335, 4.499, 9.364], [2.025, 3.406, 5.48], [4.542, 7.228, 9.026], [2.175, 1.933, 7.531], [3.103, 0.369, 11.171], [8.689, 1.094, 10.785], [0.581, 1.264, 9.838], [2.649, 1.556, 12.108], [5.944, 7.46, 8.207], [6.15, 8.318, 6.827], [4.673, 0.04, 11.5], [9.575, 6.799, 12.22], [10.157, 7.903, 9.605], [2.971, 0.498, 9.566], [8.635, 5.38, 7.942], [1.447, 2.0, 6.073], [7.011, 9.585, 10.7], [6.2, 2.348, 11.12], [5.492, 9.221, 11.134], [9.373, 3.956, 11.822], [10.293, 1.288, 11.257], [1.71, 0.561, 5.353], [4.23, 3.143, 9.602], [3.314, 9.024, 14.153], [3.375, 7.465, 6.311], [9.518, 6.581, 5.732], [6.496, 3.077, 12.558], [7.717, 8.217, 6.407], [4.367, 5.776, 9.656], [3.365, 7.484, 7.936], [2.111, 4.739, 6.456], [1.694, 8.056, 11.622], [8.258, 4.146, 8.918], [6.875, 0.624, 7.467], [3.033, 4.495, 7.752], [9.944, 7.774, 8.021], [10.35, 0.441, 12.612], [0.036, 2.842, 11.797], [5.924, 9.937, 6.919], [8.842, 2.826, 8.166], [9.608, 9.355, 10.073], [4.935, 7.755, 5.856], [0.576, 4.932, 6.955], [10.242, 9.147, 5.826], [1.211, 7.74, 10.096], [8.296, 10.263, 9.91], [5.756, 2.701, 9.58], [5.98, 1.523, 8.459], [9.312, 6.924, 10.612], [4.028, 7.874, 13.346], [8.927, 4.316, 10.35], [5.476, 8.267, 12.496], [1.67, 0.915, 8.683], [10.326, 1.927, 6.196], [8.086, 10.448, 8.312], [2.173, 4.492, 10.428], [2.958, 7.22, 12.25], [10.366, 3.914, 17.799], [5.77, 4.512, 12.633], [1.429, 4.686, 23.643], [1.348, 10.397, 18.16], [8.434, 6.131, 22.113], [1.996, 2.503, 14.894], [8.534, 1.117, 19.997], [10.148, 7.804, 19.499], [10.153, 1.253, 17.954], [1.372, 1.165, 19.949], [6.677, 2.296, 21.637], [10.203, 2.558, 19.516], [1.422, 2.243, 23.58], [8.422, 3.709, 19.507], [3.178, 3.539, 23.219], [1.427, 6.395, 20.002], [6.679, 3.546, 23.223], [1.451, 3.735, 19.822], [4.932, 9.937, 23.639], [3.184, 2.626, 19.54], [10.176, 7.538, 21.622], [3.269, 7.805, 19.49], [10.219, 6.424, 17.942], [10.061, 9.234, 17.981], [8.422, 10.37, 18.401], [5.001, 10.466, 18.216], [6.682, 10.265, 21.826], [8.435, 9.943, 23.637], [6.656, 2.274, 15.998], [3.182, 5.01, 21.827], [4.899, 3.63, 19.253], [6.654, 7.691, 19.448], [10.178, 10.265, 21.816], [8.36, 1.289, 15.413], [3.177, 2.288, 21.632], [6.876, 6.348, 17.9], [4.932, 0.88, 22.117], [10.182, 8.792, 23.205], [1.43, 0.877, 22.105], [10.171, 2.292, 21.626], [1.457, 8.878, 19.581], [3.323, 9.297, 17.904], [8.481, 6.372, 19.943], [8.43, 2.25, 23.589], [4.932, 6.128, 22.116], [8.374, 8.897, 19.8], [3.183, 8.791, 23.21], [6.692, 7.544, 21.631], [3.186, 7.537, 21.627], [3.184, 10.261, 21.819], [4.926, 4.689, 23.647], [2.882, 6.613, 17.787], [4.985, 8.926, 19.685], [1.431, 7.495, 23.575], [4.857, 1.106, 19.913], [1.406, 5.196, 18.374], [8.527, 5.154, 18.113], [8.442, 7.5, 23.588], [6.681, 5.016, 21.834], [7.769, 3.858, 16.676], [8.43, 0.884, 22.111], [1.431, 6.123, 22.109], [3.446, 2.464, 16.256], [4.925, 2.246, 23.593], [5.027, 3.618, 15.948], [4.937, 7.496, 23.586], [8.431, 4.694, 23.644], [10.181, 5.01, 21.823], [4.898, 6.442, 19.913], [6.687, 8.793, 23.215], [10.177, 3.54, 23.215], [1.433, 9.937, 23.63], [6.65, 2.604, 19.597], [3.019, 1.349, 17.974], [2.585, 8.276, 16.129], [4.864, 5.228, 17.688], [6.866, 1.382, 17.9], [1.446, 10.227, 16.153], [1.779, 0.323, 13.98], [2.217, 3.644, 12.425], [8.247, 7.119, 13.087], [6.303, 2.054, 13.779], [2.818, 3.881, 17.615], [8.153, 0.642, 13.396], [10.17, 2.438, 16.073], [4.928, 0.989, 16.272], [6.416, 6.275, 13.337], [4.683, 6.752, 14.322], [6.702, 9.308, 17.919]]}, "structure_after_r2SCAN": {"cell_angstrom": [10.5, 10.5, 29.0], "elements": "Si O Si O O O O O O Si O O O O Si Si O Si O Si O O O O Si O Si Si O O Si O O Si Si Si O O O Si O Si O O O Si Si Si Si O O O O O O O O O O O Si Si O O Si O O Si O O O O O O O Hf Hf O O Hf O O O Hf O O Hf O Hf O O Hf O Hf O O Hf Hf O O Hf O O Hf O O O O Hf Hf Hf O O O O O Hf O Hf O O O O O O O O Hf Hf O O O Hf Hf Hf O O O O O O Hf Hf O In O Ca Ca O O Ca Ca O O O Ca Ca O In O O", "tags": "00010100001101010001111001111001111101100101001000011001000111011110001111212111112121212121211111221211212122221112212222211211122122121222122211111111111111111", "positions_angstrom": [[9.522, 5.212, 6.575], [1.116, 10.161, 7.785], [8.882, 2.516, 6.568], [2.201, 9.648, 11.671], [2.77, 6.05, 5.742], [8.289, 3.238, 12.679], [8.828, 3.955, 5.791], [6.67, 3.954, 9.141], [2.35, 8.626, 5.86], [1.227, 9.735, 6.196], [0.428, 7.747, 12.64], [10.111, 5.234, 12.534], [7.623, 1.512, 6.301], [4.594, 8.376, 10.14], [9.323, 7.994, 6.515], [3.338, 4.528, 9.337], [2.025, 3.406, 5.48], [4.542, 7.228, 9.026], [2.175, 1.933, 7.531], [3.161, 0.385, 11.077], [8.673, 1.092, 10.749], [0.589, 1.226, 9.832], [2.718, 1.65, 11.917], [5.944, 7.46, 8.207], [6.15, 8.318, 6.827], [4.721, 0.09, 11.39], [9.589, 6.806, 12.302], [10.175, 7.903, 9.632], [2.997, 0.444, 9.477], [8.635, 5.38, 7.942], [1.447, 2.0, 6.073], [7.029, 9.541, 10.692], [6.278, 2.328, 11.023], [5.503, 9.211, 11.168], [9.437, 3.97, 11.785], [10.254, 1.299, 11.222], [1.71, 0.561, 5.353], [4.215, 3.164, 9.629], [3.264, 8.998, 14.173], [3.375, 7.465, 6.311], [9.518, 6.581, 5.732], [6.626, 3.068, 12.412], [7.717, 8.217, 6.407], [4.387, 5.767, 9.631], [3.365, 7.484, 7.936], [2.111, 4.739, 6.456], [1.753, 8.074, 11.668], [8.258, 4.146, 8.918], [6.875, 0.624, 7.467], [3.033, 4.495, 7.752], [9.944, 7.774, 8.021], [10.318, 0.505, 12.61], [0.087, 2.861, 11.666], [5.924, 9.937, 6.919], [8.842, 2.826, 8.166], [9.626, 9.367, 10.06], [4.935, 7.755, 5.856], [0.576, 4.932, 6.955], [10.242, 9.147, 5.826], [1.231, 7.768, 10.142], [8.29, 10.241, 9.912], [5.741, 2.714, 9.541], [5.98, 1.523, 8.459], [9.335, 6.961, 10.684], [4.125, 7.878, 13.419], [8.899, 4.356, 10.353], [5.469, 8.411, 12.577], [1.67, 0.915, 8.683], [10.326, 1.927, 6.196], [8.086, 10.448, 8.312], [2.094, 4.602, 10.286], [3.013, 7.235, 12.304], [9.916, 4.495, 17.169], [6.0, 4.515, 12.597], [1.006, 5.253, 23.044], [0.958, 10.945, 17.651], [8.012, 6.698, 21.514], [1.73, 2.924, 14.404], [8.148, 1.69, 19.354], [9.71, 8.4, 18.912], [9.858, 1.854, 17.398], [0.977, 1.744, 19.385], [6.255, 2.862, 21.038], [9.756, 3.12, 18.933], [1.0, 2.809, 22.982], [7.942, 4.27, 18.766], [2.755, 4.105, 22.621], [0.99, 6.948, 19.411], [6.256, 4.112, 22.625], [1.0, 4.297, 19.239], [4.51, 10.503, 23.041], [2.74, 3.184, 18.99], [9.753, 8.105, 21.023], [2.848, 8.344, 18.918], [9.84, 7.033, 17.305], [9.67, 9.813, 17.393], [8.012, 11.0, 17.666], [4.527, 10.976, 17.68], [6.26, 10.832, 21.228], [8.012, 10.51, 23.039], [6.25, 2.617, 15.531], [2.76, 5.576, 21.229], [4.405, 4.237, 18.638], [6.248, 8.288, 18.82], [9.756, 10.831, 21.217], [8.039, 1.433, 15.523], [2.754, 2.855, 21.033], [6.498, 6.912, 17.228], [4.51, 1.446, 21.519], [9.76, 9.359, 22.607], [1.007, 1.443, 21.506], [9.748, 2.859, 21.027], [1.019, 9.433, 19.058], [2.85, 9.798, 17.365], [8.084, 6.921, 19.294], [8.008, 2.817, 22.99], [4.51, 6.694, 21.517], [7.941, 9.467, 19.127], [2.761, 9.357, 22.611], [6.27, 8.11, 21.032], [2.763, 8.103, 21.028], [2.762, 10.828, 21.22], [4.504, 5.255, 23.049], [2.433, 7.124, 17.246], [4.577, 9.494, 19.123], [1.009, 8.062, 22.976], [4.395, 1.685, 19.355], [0.972, 5.735, 17.807], [8.161, 5.789, 17.479], [8.019, 8.066, 22.989], [6.259, 5.582, 21.235], [7.424, 4.565, 15.686], [8.007, 1.45, 21.512], [1.009, 6.689, 21.51], [3.095, 2.991, 15.781], [4.502, 2.812, 22.994], [4.756, 4.053, 15.482], [4.515, 8.063, 22.987], [8.009, 5.26, 23.046], [9.758, 5.576, 21.225], [4.498, 7.017, 19.279], [6.265, 9.36, 22.617], [9.755, 4.106, 22.617], [1.01, 10.503, 23.032], [6.15, 3.26, 19.05], [2.646, 1.874, 17.436], [1.759, 8.63, 15.7], [4.413, 5.871, 17.014], [6.321, 1.98, 17.439], [0.997, 10.749, 15.675], [1.883, 0.561, 13.726], [2.198, 3.766, 12.237], [8.303, 7.011, 13.245], [6.327, 1.95, 13.54], [2.362, 4.439, 17.0], [8.162, 0.448, 13.549], [9.865, 2.925, 15.475], [4.504, 1.451, 15.688], [6.65, 5.893, 14.057], [4.787, 6.767, 14.403], [6.262, 9.889, 17.297]]}, "run_times": ["melt and quench of 2 cells with the learned potential PET-MAD, 64 runs (161 atoms): 2,178 to 7,550 s each on 4 vCPUs (AMD EPYC, Intel Xeon).", "r²SCAN relaxation, 127 runs (161 atoms): 115 to 838 s each on 16 vCPUs (AMD EPYC, Intel Xeon).", "HSE06 single point, 4 runs (161 atoms): 594 to 730 s each on 16 vCPUs (AMD EPYC)."]}